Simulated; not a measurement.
{"formula": "TiV3O8", "space_group": "P1", "property": "lattice thermal conductivity", "of": {"temperature_K": 300}, "method": {"name": "the phonons' Boltzmann equation with three-phonon, four-phonon and isotope scattering but none by spins, and wave-like tunnelling between branches, on forces from r²SCAN+U", "program": "The DFT code, phono3py 4.13 and FourPhonon 1.3, with our own scripts for the force constants", "known_error": "In our test of r²SCAN near 300 K on 44 crystals that are bonded in three dimensions, it lay typically 13% above single crystals' measured values and 50% above polycrystals', and one in ten was off by a factor of 2. None of those was a metal or a magnet, or held hydrogen."}, "notes": ["The crystal is taken as perfectly ordered, and any mixing of its elements on one kind of site, as in a solid solution, would usually lower the conductivity, and greatly if their masses differ widely.", "The conductivity is a mean over directions, for the perfect lattice as it is at 0 K, whether or not that survives to this temperature.", "The force constants were fitted to the forces in 294 randomly displaced supercells, with Born charges found by perturbation theory with PBEsol+U, on the crystal as relaxed in that, with a U of 2.4 eV on V.", "The forces are those of the ferromagnetic state that was calculated, at 0 K. Heat that the spins carry is left out, and so is their scattering of phonons. That scattering would lower the lattice's part, above all where the spins are disordered. In our test at 300 K, MnF₂, MnO and MnTe, and NiO and Fe₂O₃ with a U, came out at 0.7 to 1.4 times their measured conductivities, but Cr₂O₃ at 3.4 times.", "The strongest bonds set the cubic forces' share, which says little of a loosely held atom.", "The carriers' medians are weighted by the heat that each mode carries, and that of the free path needn't be the product of the other two. These medians follow whichever modes still carry the heat, so more scattering can raise them.", "Branches are counted from the lowest at each wavevector.", "The phonons' mesh has 637 wavevectors, and a listed mode's share of the heat is that of all its equivalent wavevectors together. The modes nearest Γ also stand for the longer waves that the mesh misses, so their shares, and those of the lowest frequencies, depend on the mesh.", "Tunnelling between branches is in the conductivity, and is left out of the shares of the heat and of the medians.", "An element's sites are numbered in the order in which the structure lists them.", "The heat capacity and the diffusivity too are the vibrations' alone.", "Wavevectors q are in the reciprocal axes of the conventional cell.", "The remaining notes are on the crystal's structure and ground state.", "r²SCAN+U can choose the wrong magnetic order, or give one to a crystal that really has none.", "A U can give moments to a compound with one d electron that really has none, as it does the metal SrVO₃, and VO₂, whose ions really pair.", "With a U, an order of the d orbitals can distort a crystal far more than it really does."], "caution": "The crystal's structure or ground state is in some doubt; see the notes after the results.", "structure": {"cell": {"a": 3.714, "b": 6.357, "c": 6.435, "alpha": 106.58, "beta": 90.34, "gamma": 106.38}, "sites": [["Ti", "1a", 0, 0, 0], ["V", "1a", 0.6229, 0.2362, 0.4536], ["V", "1a", 0.6591, 0.4167, 0.0373], ["V", "1a", 0.9659, 0.826, 0.4168], ["O", "1a", 0.0811, 0.1506, 0.379], ["O", "1a", 0.177, 0.3559, 0.0197], ["O", "1a", 0.459, 0.8956, 0.4206], ["O", "1a", 0.5468, 0.0936, 0.0658], ["O", "1a", 0.6798, 0.35, 0.7205], ["O", "1a", 0.7619, 0.5063, 0.3513], ["O", "1a", 0.8705, 0.7329, 0.0925], ["O", "1a", 0.9458, 0.8861, 0.72]], "relaxed_in": "r²SCAN+U (U = 1.4 eV on Ti and 1 eV on V)", "starting_structure": "a calculated one from the Materials Project"}, "values": {"conductivity_W_per_m_K": 7.9, "conductivity_by_axis_W_per_m_K": {"a": 8.9, "b": 7.2, "c": 7.3}, "principal_conductivities_W_per_m_K": [7.1, 7.5, 9.1], "isotopically_pure_conductivity_W_per_m_K": 7.9, "conductivity_in_100_nm_grains_W_per_m_K": 5.4, "conductivity_by_axis_within_one_100_nm_grain_W_per_m_K": {"a": 6.4, "b": 4.9, "c": 4.8}, "frequency_below_which_heat_is_carried_in_100_nm_grains_cm-1": {"50%": 107, "90%": 313}, "percent_of_heat_by_the_lowest_three_branches_in_100_nm_grains": 68, "lattice_thermal_diffusivity_mm2_per_s": 3.0, "isochoric_heat_capacity_MJ_per_m3_K": 2.62, "heat_carriers": {"median_free_path_nm": 36, "median_speed_km_per_s": 3.7, "median_lifetime_ps": 7.5, "percent_of_heat_capacity_that_carries_half_the_heat": 0.91}, "frequency_below_which_heat_is_carried_cm-1": {"50%": 83, "90%": 252}, "percent_of_heat_by_frequency_cm-1": {"0 to 50": 22, "50 to 100": 39, "100 to 150": 17, "150 to 200": 7, "200 to 250": 5, "250 to 300": 3, "300 to 350": 3, "over 350": 5}, "percent_of_heat_by_branch": {"1": 32, "2": 26, "3": 20, "4": 3, "5": 2, "6": 2, "7 to 36": 16}, "modes_that_carry_the_most_heat": [{"branch": 2, "at": "q = (0, 0, 1/7)", "equivalent_wavevectors": 2, "frequency_cm-1": 30, "speed_km_per_s": 3.8, "lifetime_ps": 100, "percent_of_heat": 3.4}, {"branch": 1, "at": "q = (0, 0, 1/7)", "equivalent_wavevectors": 2, "frequency_cm-1": 27, "speed_km_per_s": 3.5, "lifetime_ps": 110, "percent_of_heat": 3.0}, {"branch": 1, "at": "q = (1/13, 0, 0)", "equivalent_wavevectors": 2, "frequency_cm-1": 28, "speed_km_per_s": 4.0, "lifetime_ps": 86, "percent_of_heat": 2.9}, {"branch": 2, "at": "q = (1/13, 0, 0)", "equivalent_wavevectors": 2, "frequency_cm-1": 33, "speed_km_per_s": 4.5, "lifetime_ps": 51, "percent_of_heat": 2.2}, {"branch": 1, "at": "q = (0, 1/7, 0)", "equivalent_wavevectors": 2, "frequency_cm-1": 27, "speed_km_per_s": 3.3, "lifetime_ps": 82, "percent_of_heat": 2.1}, {"branch": 3, "at": "q = (0, 1/7, 0)", "equivalent_wavevectors": 2, "frequency_cm-1": 66, "speed_km_per_s": 8.0, "lifetime_ps": 14, "percent_of_heat": 2.0}, {"branch": 3, "at": "q = (0, 1/7, −1/7)", "equivalent_wavevectors": 2, "frequency_cm-1": 77, "speed_km_per_s": 7.9, "lifetime_ps": 12, "percent_of_heat": 1.8}, {"branch": 3, "at": "q = (1/13, 0, 0)", "equivalent_wavevectors": 2, "frequency_cm-1": 58, "speed_km_per_s": 7.8, "lifetime_ps": 12, "percent_of_heat": 1.4}], "heat_capacity_weighted_anharmonic_linewidth_percent_of_frequency": 1.7, "cubic_forces_at_classical_thermal_displacements_percent_of_harmonic": 16, "four_phonon_percent_of_heat_carrying_phonons_scattering": 4, "tunnelling_percent_of_conductivity": 6}, "ground_state": {"method": "r²SCAN+U", "program": "dft", "energy_above_hull_meV_per_atom": 22, "magnetic_order": "ferromagnetic", "kind_of_order_is_decided_in_this_method": false}, "notes_on_the_results": {"notes": ["The direction of the lowest principal value lies 29° from b.", "The conductivity would be 4% higher without four-phonon scattering, and unchanged in the relaxation-time approximation.", "Our own correction for the longest sound waves, which phono3py's mesh samples poorly, gives 14% of the conductivity.", "The grains' walls are taken to scatter every phonon. The conductivity in grains includes 0.46 W/(m K) of tunnelling, which was calculated again with the walls' scattering added to the modes' widths. The values by axis within one grain include tunnelling.", "Tunnelling isn't calculated again for the mean values without four-phonon scattering and with one isotope of each element, but is held at 0.46 W/(m K).", "By the fitted force constants, the lowest optical mode at Γ is 146 cm⁻¹, with 70% of its kinetic energy on V (39% on V3 and 23% on V2), 15% on O and 14% on Ti; and the lowest mode of the waves that double the cell, at q = (0, 0, 1/2), is 72 cm⁻¹, moving the atoms mostly along b, with 49% of its kinetic energy on V (17% on V2 and 16% on V1), 35% on O and 16% on Ti. A mode can be low because its atoms are heavy, so these shares needn't show which atom is held most loosely.", "A separate calculation of its harmonic spectrum, by frozen waves, found no imaginary mode at its own wavevectors.", "The remaining notes are on the crystal's structure and ground state.", "The crystal's relaxation began in space group Cm with 12 atoms in the primitive cell, and didn't keep that symmetry.", "The magnetic order is undecided, since the lowest states are too close to rank with confidence.", "The gap depends on the order: in r²SCAN+U and on the same k-points, another state, with opposed spins and no net moment, has a gap that is 0.24 eV wider."]}, "run_times": {"this_property": ["Drawing of randomly displaced supercells: 4 s on 4 vCPUs (AMD EPYC).", "r²SCAN+U single point, 300 runs (spin-polarised): from 36 s (36 atoms, 42 k-points) to 3.8 min (60 atoms, 42 k-points) on 16 vCPUs, summing to 6.6 h.", "PBEsol+U single point, 4 runs (12 atoms, spin-polarised): from 7 s (45 k-points, light settings) to 20 s (72 k-points) on 4 vCPUs (AMD EPYC), summing to 52 s.", "PBEsol+U single point, 2 runs (12 atoms, spin-polarised): 19 s (300 k-points) and 27 s (360 k-points) on 16 vCPUs (AMD EPYC).", "PBEsol+U search for the lowest filling of the orbitals, 2 runs (12 atoms, 16 k-points, spin-polarised, light settings): 7 to 20 s each on 4 vCPUs (AMD EPYC).", "PBEsol+U relaxation (12 atoms, 128 k-points, spin-polarised, 8 steps): 29 s on 16 vCPUs (AMD EPYC).", "PBEsol+U single point with band energies, 3 runs (12 atoms, 300 k-points, spin-polarised): from 21 s (bands at 30 k-points) to 45 s (bands at 532 k-points) on 16 vCPUs (AMD EPYC), summing to 88 s.", "PBEsol+U DFPT permittivity and Born charges with their ground state (12 atoms, 180 k-points, further k-points of its own for the field's response, spin-polarised): 51 s on 16 vCPUs (AMD EPYC).", "phono3py and FourPhonon, phonon Boltzmann transport with three-phonon scattering and randomly sampled four-phonon processes, after a fit of force constants to given forces (12 atoms, 637 three-phonon q-points): 19 min on 16 vCPUs (AMD EPYC).", "Together these used 111 vCPU-hours."]}}